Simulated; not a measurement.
{"formula": "Cs4CdCl6", "space_group": "R-3c", "property": "electric field gradients and quadrupole couplings", "method": {"name": "r²SCAN+rVV10", "program": "dft", "known_error": "In our tests on 74 crystals, 83 quadrupole couplings of various elements lay typically 10% from the measured ones, and within 25% four times in five, though small ones can be far off."}, "notes": ["The gradients are for atoms at rest. Vzz is the tensor's principal value of largest size. A coupling is the size of eQVzz/h, for the isotope's tabulated quadrupole moment Q (Stone, IAEA, INDC(NDS)-0833, 2021). A site's number counts its element's sites in the structure's order.", "The remaining notes are on the crystal's structure and ground state.", "The gap of a halide in r²SCAN+rVV10 is typically 25 to 35% too narrow, by our tests."], "structure": {"cell": {"a": 12.767, "c": 16.403}, "sites": [["Cs", "6a", 0, 0, 0.25], ["Cs", "18e", 0.3668, 0, 0.25], ["Cd", "6b", 0, 0, 0], ["Cl", "36f", 0.0217, 0.1807, 0.4061]], "relaxed_in": "r²SCAN+rVV10", "starting_structure": "a calculated one from the Alexandria database"}, "values": {"sites": {"Cs1": {"Vzz_1e21_V_per_m2": -14.4, "asymmetry": 0.0, "isotope": "133Cs", "quadrupole_coupling_size_MHz": 1.19, "highest_NQR_line_MHz": 0.255}, "Cs2": {"Vzz_1e21_V_per_m2": -6.77, "asymmetry": 0.1, "isotope": "133Cs", "quadrupole_coupling_size_MHz": 0.561, "highest_NQR_line_MHz": 0.12}, "Cd": {"Vzz_1e21_V_per_m2": -0.027, "asymmetry": 0.0}, "Cl": {"Vzz_1e21_V_per_m2": 6.64, "asymmetry": 0.14, "Vzz_axis": "towards a neighbouring Cd", "isotope": "35Cl", "quadrupole_coupling_size_MHz": 13.1, "highest_NQR_line_MHz": 6.58}}}, "ground_state": {"method": "r²SCAN+rVV10", "program": "dft", "energy_above_hull_meV_per_atom": 6, "magnetic_order": "none"}, "notes_on_the_results": {"notes": ["Among the atoms of Cl, Vzz lies along 6 different directions.", "By Löwdin's projections, Cl's p orbital along the axis of Vzz holds 1.81 electrons, and the two across it 1.86 each on average. These counts move charge from anions to cations, so they compare only between sites with like neighbours, and to about 0.03 electron. In our tests an imbalance of under 0.2 electron followed the gradient poorly."]}, "run_times": {"this_property": ["r²SCAN+rVV10 single point with electric field gradients (22 atoms, 54 k-points): 11 s on 16 vCPUs (Intel Xeon).", "r²SCAN+rVV10 single point (22 atoms, 54 k-points): 11 s on 16 vCPUs (Intel Xeon).", "Together these used 5.9 vCPU-minutes."]}}